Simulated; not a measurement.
{"formula": "Sc3MgRu2", "space_group": "P4/mmm", "property": "phonon-limited electrical resistivity", "method": {"name": "Harmonic phonons and their coupling to the electrons by linear response in r²SCAN, without spin–orbit coupling, and then the Boltzmann equation, whose result our own script scales to the converged plasma energy", "program": "dft", "known_error": "In our tests it gave 0.35 to 1.6 times the measured resistivities of 37 compounds, and typically 0.85 times."}, "notes": ["The mesh of phonons stands for a supercell 13 Å wide. The electrons' smearing of 0.4 eV, with which the phonons were calculated, can hide a weak charge-density wave. For the sums over the Fermi surface, the phonons and their coupling were interpolated onto a much denser mesh.", "The resistivity that is given without an axis is the inverse of the conductivity's mean over directions, the mean free path is a mean too, and the plasma energy a root mean square.", "In our tests on 20 superconductors, λ in r²SCAN was typically 1.5 times the value inferred from experiment."], "structure": {"cell": {"a": 3.243, "c": 10.778}, "sites": [["Sc", "1a", 0, 0, 0], ["Sc", "2g", 0, 0, 0.2852], ["Mg", "1d", 0.5, 0.5, 0.5], ["Ru", "2h", 0.5, 0.5, 0.1528]], "relaxed_in": "r²SCAN", "starting_structure": "a calculated one from the Materials Project"}, "values": {"resistivity_300K_microohm_cm": 12, "resistivity_by_axis_300K_microohm_cm": {"a": 13, "c": 11}, "resistivity_rise_300K_percent_per_K": 0.37, "resistivity_77K_microohm_cm": 1.7, "resistivity_of_8nm_wire_along_best_of_three_axes_300K_microohm_cm": 18, "current_weighted_mean_free_path_300K_nm": 11, "drude_lifetime_300K_fs": 18, "electronic_thermal_conductivity_by_wiedemann_franz_300K_W_per_m_K": 60, "plasma_energy_eV": 4.7, "plasma_energy_by_axis_eV": {"a": 4.6, "c": 5.0}, "root_mean_square_fermi_speed_1e6_m_per_s": 0.54, "states_of_both_spins_at_fermi_level_per_eV_per_atom": 0.56, "electron_phonon_coupling_lambda": 0.24, "transport_electron_phonon_coupling": 0.24, "phonon_energy_below_which_half_of_the_transport_coupling_lies_meV": 20, "phonon_energy_below_which_half_of_the_resistivity_at_77K_lies_meV": 16}, "ground_state": {"method": "r²SCAN", "program": "dft", "energy_above_hull_meV_per_atom": 0, "magnetic_order": "none"}, "notes_on_the_results": {"notes": ["In μΩ cm, the resistivity is 1207 times the transport coupling, λ_tr, over the square of the plasma energy in eV, times 0.94 for how fully 300 K excites the phonons, and times 1.01 for the rest: the current favours the states that scatter least, and the bands change within kT of the Fermi level. The rise with temperature and the value at 77 K are by Ziman's formula, which at 77 K lay 10 to 80% above the full Boltzmann equation in our tests.", "The wire is a square one along c, the best of three directions at right angles, whose walls scatter every electron diffusely. Wires in other directions may differ: in our two tests on cubic metals, they gave up to 7% more in NiAl, and about twice as much in ReO₃.", "The mean free path isn't scaled to the converged plasma energy, and its convergence with the mesh for the Fermi surface wasn't checked. With an eighth of the points on the mesh for the Fermi surface, the resistivity comes out within 1%, and changes by up to 2% along single directions, and the wire's differs by 9%. The full mesh's density of states is within 3% of the converged one. The phonons' own mesh wasn't refined. At q = (0, 0, 0.5), q = (0.5, 0, 0.5) and q = (0.5, 0.5, 0.5) in the reciprocal axes of the cell that is given, where a distortion would double the primitive cell, the phonons are merely interpolated, so an instability there could be missed."]}, "run_times": {"this_property": ["r²SCAN single point, 2 runs (6 atoms): 4 s (100 k-points) and 14 s (726 k-points) on 4 vCPUs (Intel Xeon).", "r²SCAN relaxation (6 atoms, 324 k-points, 2 steps): 9 s on 4 vCPUs (Intel Xeon 6975P-C).", "r²SCAN DFPT electron–phonon coupling with its ground state, Boltzmann resistivity and Eliashberg equations (6 atoms, 432 k-points, 16-point q-mesh, 8,192-point fine k- and q-mesh): 27 min on 60 vCPUs (Intel Xeon).", "Together these used 27 vCPU-hours."]}}